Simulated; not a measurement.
{"formula": "CsIrF6", "space_group": "R-3", "property": "band gap", "method": {"name": "HSE06, without phonons or spin–orbit coupling", "program": "dft", "known_error": "In our one test on a magnet of a 4d or 5d metal HSE06's gap was about 2 eV wider than the measured one, and in 44 magnetic insulators of 3d metals it missed by 0.7 eV on average."}, "notes": ["Whether the gap is direct is judged in the zone of the magnetic cell, which is twice as large as the crystal's primitive cell and folds its bands.", "Spin–orbit coupling, which is left out, may change this gap.", "The remaining notes are on the crystal's structure and ground state.", "The magnetic orders were compared without spin–orbit coupling, which is strong on Ir, and can change which is lowest.", "r²SCAN can choose the wrong magnetic order, or give one to a crystal that really has none."], "caution": "The crystal's structure or ground state is in some doubt; see the notes after the results.", "values": {"band_gap_eV": 2.02, "gap_type": "direct", "least_direct_gap_eV": 2.02, "band_gap_with_spin_orbit_eV": null}, "structure": {"cell": {"a": 7.862, "c": 7.915}, "sites": [["Cs", "3a", 0, 0, 0], ["Ir", "3b", 0, 0, 0.5], ["F", "18f", 0.0477, 0.2172, 0.636]], "relaxed_in": "r²SCAN", "starting_structure": "a calculated one, made by putting other elements into a structure from the Materials Project or the Crystallography Open Database and relaxing it with the learned potential PET-OMat"}, "ground_state": {"method": "r²SCAN", "program": "dft", "energy_above_hull_meV_per_atom": 0, "band_gap_eV": 0.5, "band_gap_with_spin_orbit_eV": 0.46, "magnetic_order": "antiferromagnetic"}, "notes_on_the_results": {"notes": ["HSE06 with spin–orbit coupling isn't set up here for magnets. The change that the coupling makes in r²SCAN would leave a gap of 1.98 eV, but what it does to this partly filled shell there needn't hold in HSE06.", "The remaining notes are on the crystal's structure and ground state.", "By the formula's charges, its Ir has four 5d electrons, and in an octahedron spin–orbit coupling usually leaves such an ion with no moment (J = 0). So the real crystal may well have no moments on Ir, and no order of them. In our tests K₂OsBr₆ and Ba₂YIrO₆ kept their moments even with the coupling, though both are really non-magnetic (Warzanowski et al., doi:10.1103/PhysRevB.108.125120, 2023; and Hammerath et al., arXiv:1707.06027, 2017)."]}, "run_times": {"this_property": ["HSE06 single point with band energies (16 atoms, 3×3×3 k-mesh, bands at 4 k-points, spin-polarised): 24 s on 16 vCPUs (Intel Xeon)."]}}